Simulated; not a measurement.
{"material": "amorphous SiO₂/largely crystalline HfO₂ with an oxide layer of Pa", "family": "dipole layers between amorphous silica and largely crystalline hafnia", "design": {"dopant": "Pa", "codopant": null, "share": 50}, "added_cations_1e14_per_cm2": {"Pa": 7.26}, "method": "Learned potentials made this structure. NEP89 quenched the two films, and PET-MAD relaxed them, and then, with every mass set to 25 u, melted the middle of the stack at 5000 K, held it at 3200 K for 4.5 ps, cooled it to 1400 K in 9 ps and then to 100 K, and relaxed it. r²SCAN at 500 eV (PAW, Γ point, dipole correction) then relaxed it for up to 12 steps, towards 0.12 eV/Å. Atoms tagged 0 stayed where the potentials put them, and those tagged 2 moved as one body. The undoped stacks' and crystalline oxides' values were calculated beforehand in the DFT code, with the same PAW files. A threshold shift is the vacuum step of a blank, which is the same stack with a layer of HfO₂, less this stack's.", "check_against_measurements": "This method missed its check: for six elements, differences between mean shifts were 0.32 V off, where 0.25 was allowed and predicting no change gives 0.44. That supports a large change's direction, and not its size. The other quantities are unchecked. No measured shift was compared for Pa.", "limits": "There is no silicon channel, gate metal or fixed charge, and the layer was put at the interface by hand. The potentials have no explicit long-range electrostatics. PET-MAD's energies favour large dipoles more than r²SCAN's do, so it probably exaggerates differences between layers. The slab's free faces can set its gap. The melt's height is fixed by an assumed volume for each oxide, which the added thickness mostly repeats.", "note": "This is one small glass. Its step scatters from glass to glass by 0.6 to 1.2 V, depending on the layer, so only the mean of many is a prediction. A state's shares are as the DFT code divides it among the atoms, and another division would give other shares.", "zero_of_the_shifts": "The blank only adds HfO₂ to HfO₂, which should shift nothing, yet its vacuum step lies 0.26 ± 0.05 V from that of the stack with no layer, for an unknown cause. So the zero of these shifts is unsure by about that much, and those from the blank were mostly more negative than the measured ones.", "threshold_shift_of_all_cells_V": {"mean": -0.263, "standard_error": 0.056, "cells": 127, "mean_from_the_stack_with_no_layer": 0.001}, "r2SCAN": {"vacuum_step_hafnia_less_silica_eV": -2.103, "slab_gap_eV": 2.687, "highest_filled_state_shares": {"O": 0.95, "Si": 0.02, "Hf": 0.01, "Pa": 0.03}, "lowest_empty_state_shares": {"O": 0.11, "Si": 0.0, "Hf": 0.01, "Pa": 0.88}, "threshold_shift_V": 0.463, "largest_force_left_eV_per_angstrom": 0.393, "dopants": {"Pa": {"effective_coordination_number": 5.09, "oxygen_bond_angstrom": 2.161, "share_of_its_oxygens_on_Si": 0.09, "share_of_its_oxygens_on_Hf": 0.86}}, "Si_O_Si_bridges": 45, "oxygens_on_one_Si": 6, "O_O_bonds": 0}, "HSE06_on_that_structure": {"vacuum_step_hafnia_less_silica_eV": -2.267, "slab_gap_eV": 4.102}, "structure_from_the_learned_potentials": {"cell_angstrom": [10.5, 10.5, 30.0], "elements": "O O Si O Si O Si O O O O Si O Si O O Si O O O O O O Si O O O O Si O O O Si Si Si O O Si O O Si O Si O O Si Si O O Si O Si Si O Si Si O O O O O O O O O O O Si O O Si Si O O Hf Hf O O O Hf Hf O O O O Hf Hf O Hf O Hf Hf O O O O O O O Hf Hf O O O O O O O O O Hf Hf O O O Hf Hf O O Hf O Hf O O O O Hf O Hf Hf O Hf Hf O O O O O Hf O Hf O O O Pa O O O O Pa O O Pa O O O Pa O O O O O O O O O Pa O O Pa Pa Pa", "tags": "0000110011101101010100000011000010000101101100111010111101000110010010101112212211121221222121112122111121111221121212222122211122211222121212211111111111111111111111111111", "positions_angstrom": [[2.664, 7.051, 7.575], [5.564, 3.476, 8.047], [6.219, 0.589, 7.077], [2.446, 10.055, 8.987], [4.072, 2.618, 11.757], [5.658, 10.224, 12.984], [6.163, 3.412, 6.546], [1.375, 8.033, 5.542], [8.839, 0.954, 10.239], [6.716, 7.004, 10.215], [1.307, 2.143, 18.424], [8.824, 4.387, 7.364], [5.49, 2.683, 12.573], [6.912, 3.263, 11.947], [7.292, 1.156, 8.189], [8.859, 9.522, 12.148], [5.41, 6.345, 6.053], [4.083, 6.883, 9.999], [6.736, 7.254, 5.743], [0.331, 10.01, 10.372], [0.376, 8.959, 7.794], [8.032, 5.595, 8.044], [9.531, 3.603, 8.604], [0.558, 3.048, 8.626], [3.46, 4.846, 8.625], [6.916, 9.828, 6.342], [1.995, 1.254, 15.275], [6.267, 0.638, 10.532], [0.179, 8.973, 6.196], [4.008, 6.889, 5.359], [3.392, 2.081, 8.647], [5.607, 4.732, 5.729], [1.305, 3.881, 11.416], [7.649, 8.38, 6.534], [3.836, 6.4, 8.502], [9.908, 4.815, 6.224], [5.872, 1.86, 6.08], [9.697, 0.114, 11.306], [5.21, 6.528, 7.651], [1.254, 7.747, 9.988], [9.731, 2.507, 13.021], [7.77, 8.082, 8.145], [5.292, 7.504, 10.871], [9.363, 6.701, 9.944], [9.162, 8.438, 5.897], [3.307, 0.58, 8.024], [7.954, 6.817, 9.144], [6.88, 4.84, 12.173], [10.328, 1.151, 12.385], [0.934, 4.253, 6.118], [2.665, 3.351, 12.189], [4.21, 3.451, 8.91], [7.407, 1.459, 9.773], [6.263, 4.647, 17.475], [1.101, 9.181, 9.241], [5.157, 0.003, 11.472], [0.987, 2.714, 5.497], [4.531, 3.46, 10.463], [1.383, 4.032, 7.648], [1.86, 5.415, 5.485], [4.829, 0.07, 7.773], [1.135, 2.923, 10.111], [7.226, 2.962, 10.372], [2.594, 0.757, 6.569], [7.766, 3.491, 6.565], [3.944, 2.538, 16.925], [0.278, 0.039, 5.689], [2.464, 6.873, 5.955], [3.862, 1.013, 11.516], [0.528, 1.597, 7.878], [0.262, 6.743, 10.81], [1.073, 1.298, 6.348], [7.249, 0.532, 17.715], [3.606, 10.165, 17.04], [9.302, 5.169, 20.376], [2.368, 8.69, 24.221], [0.897, 8.693, 22.827], [0.028, 3.751, 12.394], [8.868, 8.701, 22.62], [2.37, 1.688, 24.22], [9.051, 8.813, 20.511], [10.08, 7.013, 20.965], [7.535, 10.156, 20.382], [1.222, 10.442, 24.641], [2.912, 6.614, 17.326], [2.369, 5.186, 24.218], [10.285, 3.44, 23.105], [1.43, 5.524, 19.632], [7.622, 5.192, 24.205], [3.667, 6.939, 24.59], [5.032, 6.941, 23.115], [3.915, 1.736, 20.523], [3.666, 10.44, 24.596], [6.286, 1.762, 15.598], [4.678, 8.537, 19.051], [8.828, 3.358, 16.91], [8.868, 1.691, 22.623], [10.29, 10.352, 20.976], [0.9, 5.189, 22.822], [5.03, 10.44, 23.117], [3.041, 4.886, 20.608], [0.601, 9.181, 14.17], [7.622, 6.79, 20.381], [1.166, 8.625, 16.909], [3.614, 8.694, 22.635], [7.64, 5.012, 14.934], [9.014, 7.14, 16.114], [4.849, 3.535, 21.034], [5.979, 9.323, 16.079], [6.144, 8.692, 22.821], [5.033, 3.44, 23.114], [8.088, 5.239, 16.804], [10.239, 3.468, 20.984], [6.146, 1.689, 22.828], [5.31, 1.64, 19.012], [10.287, 6.941, 23.103], [0.667, 1.691, 20.235], [8.919, 6.944, 24.573], [6.476, 10.439, 24.639], [7.621, 8.692, 24.206], [8.872, 5.193, 22.62], [5.168, 0.951, 17.076], [1.222, 3.441, 24.641], [8.917, 10.444, 24.583], [3.618, 1.688, 22.634], [4.835, 10.493, 21.07], [7.99, 8.604, 17.001], [7.571, 4.072, 19.964], [7.624, 1.69, 24.21], [10.284, 10.444, 23.108], [3.666, 3.436, 24.59], [3.445, 9.03, 20.518], [1.946, 9.812, 15.478], [6.146, 5.192, 22.82], [6.477, 3.444, 24.636], [1.224, 6.938, 24.636], [1.846, 8.221, 19.697], [8.917, 3.442, 24.576], [6.192, 5.657, 13.819], [3.618, 5.187, 22.634], [5.435, 8.638, 14.065], [0.9, 1.692, 22.826], [6.478, 6.943, 24.634], [9.291, 8.607, 18.539], [0.882, 7.097, 18.262], [8.454, 9.727, 15.304], [1.196, 5.396, 10.863], [1.991, 4.361, 16.157], [4.768, 4.414, 14.603], [7.436, 1.597, 19.812], [9.942, 2.529, 14.61], [10.322, 7.067, 12.335], [6.074, 5.758, 19.593], [4.15, 4.924, 18.935], [6.737, 7.159, 17.703], [2.416, 0.359, 20.287], [4.162, 4.548, 16.516], [5.165, 7.17, 12.48], [3.546, 8.877, 14.755], [10.108, 0.858, 16.658], [9.308, 1.674, 19.29], [5.063, 6.818, 15.365], [4.903, 9.076, 10.778], [7.216, 7.575, 13.905], [2.312, 3.029, 20.659], [4.564, 6.709, 20.95], [4.413, 8.069, 17.023], [8.105, 2.543, 12.83], [9.498, 5.621, 18.41], [9.313, 8.251, 13.836], [0.923, 2.591, 16.454], [8.279, 1.471, 15.912]]}, "structure_after_r2SCAN": {"cell_angstrom": [10.5, 10.5, 30.0], "elements": "O O Si O Si O Si O O O O Si O Si O O Si O O O O O O Si O O O O Si O O O Si Si Si O O Si O O Si O Si O O Si Si O O Si O Si Si O Si Si O O O O O O O O O O O Si O O Si Si O O Hf Hf O O O Hf Hf O O O O Hf Hf O Hf O Hf Hf O O O O O O O Hf Hf O O O O O O O O O Hf Hf O O O Hf Hf O O Hf O Hf O O O O Hf O Hf Hf O Hf Hf O O O O O Hf O Hf O O O Pa O O O O Pa O O Pa O O O Pa O O O O O O O O O Pa O O Pa Pa Pa", "tags": "0000110011101101010100000011000010000101101100111010111101000110010010101112212211121221222121112122111121111221121212222122211122211222121212211111111111111111111111111111", "positions_angstrom": [[2.664, 7.051, 7.575], [5.564, 3.476, 8.047], [6.219, 0.589, 7.077], [2.446, 10.055, 8.987], [4.076, 2.649, 11.789], [5.845, 10.304, 12.84], [6.163, 3.412, 6.546], [1.375, 8.033, 5.542], [8.43, 0.534, 10.406], [6.756, 7.045, 10.216], [1.75, 2.535, 18.276], [8.824, 4.387, 7.364], [5.52, 2.723, 12.567], [6.958, 3.278, 11.97], [7.292, 1.156, 8.189], [9.113, 9.535, 12.424], [5.41, 6.345, 6.053], [4.136, 6.855, 10.019], [6.736, 7.254, 5.743], [0.225, 10.017, 10.274], [0.376, 8.959, 7.794], [8.032, 5.595, 8.044], [9.531, 3.603, 8.604], [0.558, 3.048, 8.626], [3.46, 4.846, 8.625], [6.916, 9.828, 6.342], [2.568, 1.536, 14.848], [5.849, 0.821, 10.288], [0.179, 8.973, 6.196], [4.008, 6.889, 5.359], [3.392, 2.081, 8.647], [5.607, 4.732, 5.729], [1.32, 3.916, 11.422], [7.649, 8.38, 6.534], [3.836, 6.4, 8.502], [9.908, 4.815, 6.224], [5.872, 1.86, 6.08], [9.658, 0.067, 11.308], [5.21, 6.528, 7.651], [1.29, 7.78, 9.996], [9.774, 2.516, 12.977], [7.77, 8.082, 8.145], [5.336, 7.528, 10.878], [9.385, 6.725, 9.953], [9.162, 8.438, 5.897], [3.307, 0.58, 8.024], [7.978, 6.823, 9.136], [6.991, 4.873, 12.136], [10.334, 1.3, 12.088], [0.934, 4.253, 6.118], [2.696, 3.45, 12.2], [4.21, 3.451, 8.91], [7.255, 1.399, 9.78], [7.046, 5.015, 17.372], [1.098, 9.194, 9.223], [5.051, 0.05, 11.434], [0.987, 2.714, 5.497], [4.533, 3.439, 10.463], [1.383, 4.032, 7.648], [1.86, 5.415, 5.485], [4.829, 0.07, 7.773], [1.124, 2.953, 10.124], [7.304, 2.894, 10.418], [2.594, 0.757, 6.569], [7.766, 3.491, 6.565], [4.462, 2.81, 16.787], [0.278, 0.039, 5.689], [2.464, 6.873, 5.955], [3.758, 1.038, 11.694], [0.528, 1.597, 7.878], [0.297, 6.766, 10.793], [1.073, 1.298, 6.348], [7.782, 0.354, 17.83], [3.919, 10.634, 16.812], [9.784, 5.314, 20.344], [2.864, 8.859, 24.167], [1.394, 8.862, 22.773], [0.093, 3.82, 12.482], [9.365, 8.87, 22.566], [2.866, 1.857, 24.166], [9.634, 8.974, 20.482], [10.603, 7.168, 20.915], [8.039, 10.272, 20.508], [1.719, 10.61, 24.587], [3.481, 6.7, 17.543], [2.866, 5.355, 24.164], [10.782, 3.608, 23.051], [1.997, 5.749, 19.662], [8.119, 5.36, 24.151], [4.164, 7.108, 24.536], [5.528, 7.109, 23.061], [4.417, 1.951, 20.448], [4.162, 10.608, 24.542], [7.122, 2.005, 15.892], [4.804, 9.17, 18.904], [9.851, 3.494, 16.699], [9.365, 1.859, 22.569], [10.773, 10.585, 20.903], [1.397, 5.358, 22.768], [5.526, 10.609, 23.063], [3.648, 5.092, 20.522], [0.896, 9.204, 14.253], [8.196, 6.895, 20.312], [2.018, 8.68, 16.906], [4.111, 8.863, 22.58], [8.374, 5.319, 14.697], [9.287, 7.294, 16.257], [5.38, 3.68, 20.994], [6.214, 9.58, 16.005], [6.641, 8.86, 22.767], [5.53, 3.608, 23.06], [8.856, 5.254, 16.593], [10.724, 3.606, 20.922], [6.643, 1.857, 22.774], [5.888, 1.817, 18.953], [10.784, 7.109, 23.049], [1.155, 1.957, 20.049], [9.416, 7.112, 24.519], [6.973, 10.607, 24.585], [8.118, 8.86, 24.152], [9.369, 5.361, 22.566], [5.674, 1.155, 17.004], [1.718, 3.609, 24.587], [9.414, 10.612, 24.529], [4.115, 1.856, 22.58], [5.29, 10.71, 21.031], [8.189, 8.79, 17.185], [8.089, 4.177, 19.965], [8.12, 1.858, 24.156], [10.78, 10.612, 23.054], [4.163, 3.605, 24.536], [3.751, 9.337, 20.485], [2.206, 10.135, 15.41], [6.643, 5.36, 22.766], [6.974, 3.613, 24.582], [1.721, 7.106, 24.582], [2.137, 8.469, 19.722], [9.413, 3.611, 24.522], [6.684, 5.845, 13.796], [4.115, 5.355, 22.58], [5.657, 8.795, 14.021], [1.397, 1.86, 22.771], [6.975, 7.111, 24.58], [9.744, 8.735, 18.516], [1.371, 7.223, 18.285], [8.907, 9.837, 15.539], [1.207, 5.414, 10.836], [2.613, 4.641, 15.971], [5.531, 4.475, 14.668], [7.923, 1.684, 19.986], [10.158, 2.224, 14.517], [10.43, 7.113, 12.339], [6.651, 5.915, 19.477], [4.803, 4.964, 18.845], [6.741, 7.633, 17.968], [2.85, 0.636, 20.173], [4.739, 4.869, 16.472], [5.418, 7.248, 12.517], [3.804, 9.013, 14.75], [11.19, 0.809, 16.5], [9.695, 1.834, 19.123], [5.372, 6.933, 15.451], [4.844, 9.078, 10.811], [7.496, 7.821, 13.98], [2.831, 3.24, 20.566], [5.075, 6.823, 20.805], [4.518, 8.448, 16.959], [8.164, 2.626, 12.866], [10.061, 5.75, 18.371], [9.624, 8.23, 13.979], [1.723, 2.784, 16.206], [9.07, 1.411, 16.23]]}, "run_times": ["melt and quench of 2 cells with the learned potential PET-MAD, 64 runs (172 atoms): 2,159 to 5,336 s each on 4 vCPUs (AMD EPYC, Intel Xeon).", "r²SCAN relaxation, 128 runs (172 atoms): 265 to 5,356 s each on 16 vCPUs (AMD EPYC, Intel Xeon).", "HSE06 single point, 4 runs (172 atoms): 489 to 1,378 s each on 16 vCPUs (AMD EPYC, Intel Xeon)."]}